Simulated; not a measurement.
{"formula": "Nb3SeI6Br", "space_group": "P3m1", "property": "electric field gradients and quadrupole couplings", "method": {"name": "r²SCAN+rVV10", "program": "dft", "known_error": "In our tests on 74 crystals, 83 quadrupole couplings of various elements lay typically 10% from the measured ones, and within 25% four times in five, though small ones can be far off."}, "notes": ["The gradients are for atoms at rest. Vzz is the tensor's principal value of largest size. A coupling is the size of eQVzz/h, for the isotope's tabulated quadrupole moment Q (Stone, IAEA, INDC(NDS)-0833, 2021). A site's number counts its element's sites in the structure's order.", "Spin–orbit coupling is left out, which can move the gradients at and beside I. In our tests it moved some heavy elements' by next to nothing, and Bi's in Bi₂Se₃ by over half."], "caution": "Some of these results are doubtful; see the notes after them.", "structure": {"cell": {"a": 7.543, "c": 6.834}, "sites": [["Nb", "3d", 0.1321, 0.8679, 0], ["Se", "1a", 0, 0, 0.2701], ["I", "3d", 0.502, 0.498, 0.2308], ["I", "3d", 0.8304, 0.1696, 0.7284], ["Br", "1b", "1/3", "2/3", 0.811]], "relaxed_in": "r²SCAN+rVV10", "starting_structure": "a calculated one, made by putting other elements into a structure from the Materials Project or the Crystallography Open Database and relaxing it with the learned potential PET-OMat"}, "values": {"sites": {"Nb": {"Vzz_1e21_V_per_m2": -7.68, "asymmetry": 0.0, "isotope": "93Nb", "quadrupole_coupling_size_MHz": 59.4, "highest_NQR_line_MHz": 9.9}, "Se": {"Vzz_1e21_V_per_m2": -3.02, "asymmetry": 0.0}, "I1": {"Vzz_1e21_V_per_m2": -27.3, "asymmetry": 0.94, "isotope": "127I", "quadrupole_coupling_size_MHz": 455, "highest_NQR_line_MHz": 121}, "I2": {"Vzz_1e21_V_per_m2": -17.7, "asymmetry": 0.59, "isotope": "127I", "quadrupole_coupling_size_MHz": 295, "highest_NQR_line_MHz": 83.5}, "Br": {"Vzz_1e21_V_per_m2": -14.0, "asymmetry": 0.0, "Vzz_axis": "along c", "isotope": "79Br", "quadrupole_coupling_size_MHz": 104, "highest_NQR_line_MHz": 52.2}}}, "ground_state": {"method": "r²SCAN+rVV10", "program": "dft", "energy_above_hull_meV_per_atom": 18, "magnetic_order": "none"}, "notes_on_the_results": {"notes": ["By Löwdin's projections, Br's p orbital along the axis of Vzz holds 1.87 electrons, and the two across it 1.76 each on average. These counts move charge from anions to cations, so they compare only between sites with like neighbours, and to about 0.03 electron. In our tests an imbalance of under 0.2 electron followed the gradient poorly.", "Where the asymmetry is near 1, Vzz's sign and axis say little.", "The remaining notes are on the crystal's structure and ground state.", "At its size, the gap in r²SCAN+rVV10 is typically 20 to 40% too narrow, by our tests, and can be under half the real one."]}, "run_times": {"this_property": ["r²SCAN+rVV10 single point with electric field gradients (11 atoms, 150 k-points): 63 s on 4 vCPUs (Intel Xeon).", "r²SCAN+rVV10 single point (11 atoms, 150 k-points): 77 s on 4 vCPUs (Intel Xeon).", "Together these used 9.3 vCPU-minutes."]}}